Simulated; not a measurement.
{"formula": "TlGa4I5", "space_group": "Immm", "property": "Bader charges", "method": {"name": "r²SCAN+rVV10, with Bader's analysis of the density", "program": "our DFT code", "known_error": "In our tests on over 100 crystals, our DFT code's and VASP's mean charges of an element differed by 0.01 e in the median, and by about 0.3 e at most, in perchlorates, where our DFT code's match a calculation with all the electrons."}, "notes": ["A Bader charge is not an oxidation state: in a salt it's usually smaller, and in an alloy it also counts how the atoms share the space.", "Our own script averages the atoms' charges, and gives any maximum of the density on a bond between two like atoms of a non-metal or metalloid to those atoms.", "The values leave out spin–orbit coupling.", "The remaining notes are on the crystal's structure and ground state.", "Without spin–orbit coupling, the gap in r²SCAN+rVV10 of a halide of Tl or Pb is typically about 10% too narrow.", "With spin–orbit coupling a gap in r²SCAN+rVV10 is usually too narrow, so it needn't be nearer the real one than the gap without."], "structure": {"cell": {"a": 4.635, "b": 6.617, "c": 23.42}, "sites": [["Tl", "2a", 0, 0, 0], ["Ga", "4i", 0, 0, 0.2039], ["Ga", "4i", 0, 0, 0.3988], ["I", "2d", 0.5, 0, 0.5], ["I", "4j", 0.5, 0, 0.1088], ["I", "4j", 0.5, 0, 0.3027]], "relaxed_in": "r²SCAN+rVV10", "starting_structure": "a calculated one from the Alexandria database"}, "values": {"mean_charges_e": {"Tl": 0.56, "Ga": 0.55, "I": -0.56}, "mean_basin_volumes_Å3": {"Tl": 31.9, "Ga": 24.8, "I": 45.6}}, "ground_state": {"method": "r²SCAN+rVV10", "program": "our DFT code", "energy_above_hull_meV_per_atom": 122, "magnetic_order": "none"}, "run_times": {"this_property": ["Our DFT code, r²SCAN+rVV10 single point with Bader charges (10 atoms, 120 k-points): 40 s on 4 vCPUs (Intel Xeon)."]}}